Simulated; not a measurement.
{"formula": "Sr2SnSe5", "space_group": "P2_12_12", "property": "relaxed structure and ground state", "method": {"name": "PBE", "program": "dft", "in_general": "The crystal is relaxed with density functional theory in a plane-wave PAW code, using PBE, a GGA functional, with spin. DFT starts from a learned potential's guess (PET-MAD or PET-OMat) where that lies near the starting structure, and from the starting structure too where the guess goes far. A few collinear magnetic orders are tried wherever a moment survives, and the relaxation keeps the starting symmetry unless such an order lowers it. All this is at 0 K, for perfectly ordered crystals, without zero-point energy, spin–orbit coupling, a Hubbard U or long-range dispersion forces."}, "values": {"volume_Å3_per_atom": 28.06, "density_g_per_cm3": 5.1, "formation_energy_eV_per_atom": -1.179, "band_gap_eV": 0.94, "least_direct_gap_eV": 0.99, "magnetic_order": "none"}, "structure": {"cell": {"a": 12.234, "b": 16.798, "c": 8.738}, "sites": [["Sr", "4c", 0.115, 0.1793, 0.2563], ["Sr", "4c", 0.1183, 0.1801, 0.7588], ["Sr", "4c", 0.2454, 0.4319, 0.2418], ["Sr", "4c", 0.2478, 0.4305, 0.74], ["Sn", "4c", 0.0522, 0.6041, 0.5091], ["Sn", "4c", 0.0911, 0.6745, 0.9837], ["Se", "2a", 0, 0, 0.3475], ["Se", "2a", 0, 0, 0.8408], ["Se", "2b", 0, 0.5, 0.2822], ["Se", "2b", 0, 0.5, 0.7285], ["Se", "4c", 0.0577, 0.8901, 0.5125], ["Se", "4c", 0.0621, 0.8916, 0.0127], ["Se", "4c", 0.1202, 0.3257, 0.9948], ["Se", "4c", 0.1322, 0.3192, 0.4944], ["Se", "4c", 0.1267, 0.7371, 0.7158], ["Se", "4c", 0.1324, 0.753, 0.228], ["Se", "4c", 0.2413, 0.0738, 0.514], ["Se", "4c", 0.247, 0.5715, 0.987]], "relaxed_in": "PBE", "starting_structure": "a measured one from the Crystallography Open Database", "before_relaxation": {"space_group": "P2_12_12", "cell": {"a": 12.057, "b": 16.583, "c": 8.639}, "sites": [["Sr", "4c", 0.1148, 0.1787, 0.2545], ["Sr", "4c", 0.1172, 0.1793, 0.7584], ["Sr", "4c", 0.2457, 0.4294, 0.2415], ["Sr", "4c", 0.247, 0.4291, 0.7404], ["Sn", "4c", 0.053, 0.6034, 0.5], ["Sn", "4c", 0.0927, 0.674, 0.9855], ["Se", "2a", 0, 0, 0.3489], ["Se", "2a", 0, 0, 0.8433], ["Se", "2b", 0, 0.5, 0.273], ["Se", "2b", 0, 0.5, 0.7204], ["Se", "4c", 0.0579, 0.8914, 0.5117], ["Se", "4c", 0.061, 0.8933, 0.0115], ["Se", "4c", 0.1179, 0.3254, 0.9945], ["Se", "4c", 0.1279, 0.3186, 0.495], ["Se", "4c", 0.1309, 0.7389, 0.723], ["Se", "4c", 0.1333, 0.7482, 0.2344], ["Se", "4c", 0.2424, 0.0731, 0.5132], ["Se", "4c", 0.2454, 0.5698, 0.9876]]}}, "measured": ["Measured at an unlisted temperature: a = 12.057 Å, b = 16.583 Å and c = 8.639 Å (Assoud et al., Chemistry of Materials, 2004; COD 4000404). The relaxed volume is 4.0% larger. In the measured cell, the relaxed fractional coordinates put every atom within 0.10 Å of its measured place."], "notes_on_the_results": {"notes": ["Relaxed Sr₂SnSe₅: space group P2_12_12, 64 atoms in the primitive cell, 28.06 Å³ per atom, 5.10 g/cm³", "Neighbours: Sr1, Sr2 and Sr3 have 9 Se at 3.15 to 3.65 Å. Sr4 has 9 Se at 3.18 to 3.39 Å. Sn1 has 5 Se at 2.58 to 3.01 Å. Sn2 has 4 Se at 2.56 to 2.60 Å [SnSe₄, with angles of 99 to 138°]. Se1 and Se2 have 2 Se at 2.45 to 2.48 Å (105 to 108° apart) and 4 Sr at 3.39 to 3.43 Å. Se3 and Se4 have 2 Sn at 2.67 to 2.72 Å (86 to 88° apart) and 2 Sr at 3.23 to 3.25 Å. Se5 and Se6 have 1 Se at 2.45 to 2.48 Å and 4 Sr at 3.24 to 3.35 Å. Se7, Se8, Se11 and Se12 have 1 Sn at 2.58 to 2.60 Å and 4 Sr at 3.15 to 3.36 Å. Se9 has 2 Sn at 2.60 and 3.01 Å and 3 Sr (1 at 3.31, 1 at 3.33 and 1 at 3.65 Å). Se10 has 1 Sn at 2.56 Å and 3 Sr (1 at 3.24, 1 at 3.29 and 1 at 3.34 Å). The shortest Sn–Sn distance is 3.72 Å.", "Formation energy: −1.179 eV per atom, from fcc Sr (space group Fm-3m), grey Sn (space group Fd-3m) and trigonal Se (space group P3_121).", "Magnetism: no moments survive from a start with parallel spins.", "Band gap (PBE): 0.94 eV, indirect, from the zone-boundary point k = (0, 0, 0.5) to Γ. The least direct gap is 0.99 eV, at Γ. Here k is in the reciprocal axes of the conventional cell."]}, "run_times": {"this_calculation": ["The learned potential PET-MAD, first guess at the structure, which DFT may not use (64 atoms): 13 s on 4 vCPUs (AMD EPYC).", "PBE single point, 2 runs (64 atoms): 2.2 min (45 k-points) and 3.1 min (8 k-points, spin-polarised) on 16 vCPUs (Intel Xeon).", "PBE relaxation, 2 runs (64 atoms): 78 s (12 k-points, 5 steps) and 1.9 min (8 k-points, 8 steps) on 16 vCPUs.", "PBE single point with band energies, 3 runs (64 atoms, 18 k-points): from 2.4 min (bands at 29 k-points) to 6.8 min (bands at 13 k-points) on 16 vCPUs, summing to 12 min.", "Together these used 5.5 vCPU-hours."]}}